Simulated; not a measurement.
{"formula": "La4FeSb2S10", "space_group": "Pbcm", "property": "relaxed structure and ground state", "method": {"name": "RPBE", "program": "dft", "in_general": "The crystal is relaxed with density functional theory in a plane-wave PAW code, using RPBE, a GGA functional, with spin. DFT starts from a learned potential's guess (PET-MAD or PET-OMat) where that lies near the starting structure, and from the starting structure too where the guess goes far. A few collinear magnetic orders are tried wherever a moment survives, and the relaxation keeps the starting symmetry unless such an order lowers it. All this is at 0 K, for perfectly ordered crystals, without zero-point energy, spin–orbit coupling, a Hubbard U or long-range dispersion forces.", "caveats": ["The ground state's runs didn't search the filling of the open d or f shell, so a state of lower energy, perhaps with a gap, may have been missed."]}, "values": {"volume_Å3_per_atom": 23.5, "density_g_per_cm3": 4.89, "formation_energy_eV_per_atom": -1.324, "band_gap_eV": 0.05, "least_direct_gap_eV": 0.05, "magnetic_order": "ferromagnetic", "net_spin_moment_μB_per_formula_unit": 4.0, "largest_atomic_spin_moment_μB": 3.09}, "structure": {"cell": {"a": 15.327, "b": 7.773, "c": 13.414}, "sites": [["La", "4c", 0.1232, 0.25, 0], ["La", "4c", 0.6258, 0.25, 0], ["La", "4d", 0.1922, 0.6163, 0.25], ["La", "4d", 0.4389, 0.3778, 0.25], ["Fe", "4c", 0.3772, 0.25, 0], ["Sb", "4d", 0.0356, 0.9522, 0.25], ["Sb", "4d", 0.2833, 0.0452, 0.25], ["S", "4d", 0.1254, 0.2341, 0.25], ["S", "4d", 0.3734, 0.7601, 0.25], ["S", "8e", 0.0455, 0.5724, 0.1049], ["S", "8e", 0.2082, 0.5901, 0.6047], ["S", "8e", 0.293, 0.0791, 0.6018], ["S", "8e", 0.4639, 0.0918, 0.1048]], "relaxed_in": "RPBE", "starting_structure": "a measured one from the Crystallography Open Database", "before_relaxation": {"space_group": "Pbcm", "cell": {"a": 15.066, "b": 7.59, "c": 13.341}, "sites": [["La", "4c", 0.1226, 0.25, 0], ["La", "4c", 0.627, 0.25, 0], ["La", "4d", 0.1897, 0.6206, 0.25], ["La", "4d", 0.4372, 0.377, 0.25], ["Fe", "4c", 0.3756, 0.25, 0], ["Sb", "4d", 0.0354, 0.9549, 0.25], ["Sb", "4d", 0.2842, 0.0488, 0.25], ["S", "4d", 0.125, 0.2397, 0.25], ["S", "4d", 0.3734, 0.7597, 0.25], ["S", "8e", 0.0436, 0.5775, 0.1047], ["S", "8e", 0.2082, 0.5843, 0.6052], ["S", "8e", 0.2897, 0.0763, 0.6024], ["S", "8e", 0.4647, 0.0863, 0.1049]]}}, "measured": ["Measured at an unlisted temperature: a = 15.066 Å, b = 7.590 Å and c = 13.341 Å (Zhao et al., Inorganic Chemistry, 2009; COD 4303798). The relaxed volume is 4.8% larger. In the measured cell, the relaxed fractional coordinates put every atom within 0.06 Å of its measured place."], "notes_on_the_results": {"notes": ["Relaxed La₄FeSb₂S₁₀: space group Pbcm, 68 atoms in the primitive cell, 23.50 Å³ per atom, 4.89 g/cm³", "Neighbours: La1 has 10 S at 3.11 to 3.36 Å. La2 has 10 S at 3.11 to 3.35 Å. La3 has 8 S at 2.94 to 3.14 Å and 3 Sb (1 at 3.55, 1 at 3.61 and 1 at 3.72 Å). La4 has 8 S at 2.96 to 3.14 Å and 1 Sb at 3.52 Å. Fe has 4 S (2 at 2.29 and 2 at 2.30 Å) [FeS₄ tetrahedron, angles 106 to 112°]. Sb1 has 8 S (3 at 2.49 to 2.59 and 5 at 2.99 to 3.54 Å) and 1 La at 3.55 Å. Sb2 has 4 S (2 at 2.50, 1 at 2.61 and 1 at 2.83 Å) and 2 La at 3.52 and 3.61 Å [SbS₄, all to one side, with angles of 80, 83, 103 and 153°]. S1 has 3 Sb (1 at 2.59, 1 at 2.83 and 1 at 2.99 Å) and 3 La (1 at 3.14 and 2 at 3.36 Å). S2 has 1 Sb at 2.61 Å and 5 La at 2.99 to 3.35 Å. S3 has 1 Sb at 2.49 Å and 3 La (1 at 2.99, 1 at 3.11 and 1 at 3.25 Å). S4 has 2 Sb at 2.50 and 3.30 Å and 3 La (1 at 3.01, 1 at 3.16 and 1 at 3.26 Å). S5 and S6 have 1 Fe at 2.29 to 2.30 Å and 4 La at 2.94 to 3.31 Å. The shortest La–Fe distance is 3.62 Å, Sb–Sb 3.86 Å and Fe–Sb 3.98 Å.", "Formation energy: −1.324 eV per atom, from double hcp La (space group P6_3/mmc), ferromagnetic bcc Fe (space group Im-3m), rhombohedral Sb (space group R-3m) and orthorhombic S₈ (space group Fddd).", "Magnetism: undecided, since the lowest states are too close to rank with confidence. One has opposed spins and no net moment, and the results here are for another, which is ferromagnetic, with a net moment of 4.00 μB per formula unit (μ₀M = 0.117 T). The moments within atomic spheres, whose radii are about 0.4 of each atom's shortest bond and so grow with it, are Fe 3.09, S5 0.08, S6 0.09 μB.", "This is the lowest state found from 16 collinear starts. On the structure relaxed from parallel spins, rougher runs with fewer k-points give the states these energies in meV per Fe, by the share of Fe–Fe pairs that are opposed: parallel, 0; none at 5.41 Å, none at 6.71 Å and all at 12.20 Å, +0.2; all at 5.41 Å, none at 6.71 Å and none at 12.20 Å, +1.9; half at 5.41 Å, none at 6.71 Å and half at 12.20 Å, +1.9. With the full k-points, and relaxed only where that promised a gain, the best other state lies 0.1 meV per Fe higher. The list leaves out further states, from +2.0 up.", "Band gap (RPBE): 0.05 eV, direct, at a point near k = (0, 0.33, 0). Both edges belong to the minority spin. The conduction bands are as low at the zone-boundary point k = (0, 0.5, 0), to within 0.01 eV. Here k is in the reciprocal axes of the conventional cell."]}, "run_times": {"this_calculation": ["The learned potential PET-OMat, first guess at the structure, which DFT may not use (68 atoms): 11 s on 4 vCPUs (AMD EPYC).", "RPBE single point, 19 runs: from 17 s (68 atoms, 24 k-points, light settings) to 6.1 min (136 atoms, 16 k-points, spin-polarised, light settings) on 16 vCPUs, summing to 37 min.", "RPBE single point (136 atoms, 30 k-points, spin-polarised): 2.9 min on 32 vCPUs (AMD EPYC).", "RPBE relaxation (68 atoms, 45 k-points, spin-polarised, 8 steps): 3.6 min on 16 vCPUs (AMD EPYC).", "RPBE single point with band energies, 2 runs (68 atoms, 60 k-points, spin-polarised): 2.2 min (bands at 12 k-points) and 3.8 min (bands at 55 k-points) on 16 vCPUs (AMD EPYC).", "Together these used 14 vCPU-hours."]}}